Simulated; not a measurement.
{"formula": "PbSnTe2", "space_group": "P4/mmm", "property": "point defect", "of": {"defect": "Te vacancy", "site": ["Te", "1c", 0.5, 0.5, 0]}, "method": {"name": "r²SCAN+rVV10 supercell at one k-point, searched from several starting structures in PBEsol, corrected for its size, and set against HSE06's band edges", "program": "VASP 6.6.1, with our DFT code for the band edges and the permittivity, and pydefect 0.10.1 for the correction", "known_error": "Seven anion vacancies' levels were 0.6 eV from measured ones on average; formation energies were 0.5 eV off for Schottky and Frenkel pairs, nearly all in halides, and a like calculation of neutral oxygen vacancies was 0.8 eV off."}, "notes": ["The remaining notes are on the crystal's structure and ground state.", "Without spin–orbit coupling, the gap in r²SCAN+rVV10 of a compound of Pb, Bi or Po can be far wider than the real one, as it is in PbTe and Bi₂Te₃.", "With spin–orbit coupling a gap in r²SCAN+rVV10 is usually too narrow, so it needn't be nearer the real one than the gap without."], "caution": "Some of these results are doubtful; see the notes after them.", "structure": {"cell": {"a": 4.537, "c": 6.414}, "sites": [["Pb", "1a", 0, 0, 0], ["Sn", "1d", 0.5, 0.5, 0.5], ["Te", "1b", 0, 0, 0.5], ["Te", "1c", 0.5, 0.5, 0]], "relaxed_in": "r²SCAN+rVV10", "starting_structure": "an ordered model of a disordered alloy, made by putting other elements into a structure from the Materials Project or the Crystallography Open Database and relaxing it with the learned potential PET-OMat"}, "values": {"host_band_gap_eV": 0.28, "stable_charges": null, "transition_levels": null, "formation_energy_with_fermi_level_at_valence_band_top_eV": {"-3": null}, "formation_energy_with_fermi_level_in_mid_gap_eV": null, "growth_for_these_energies": {"favours_the_defect": "most", "chemical_potentials_from_elements_at_0_K_eV": {"Te": -0.57}, "in_equilibrium_with": ["the phases into which the crystal would decompose, in its place", "elemental Sn", "solid PbTe from the Materials Project"]}, "opposite_growth": {"chemical_potentials_from_elements_at_0_K_eV": {"Te": -0.07}, "in_equilibrium_with": ["the phases into which the crystal would decompose, in its place", "solid PbTe from the Materials Project", "solid Sn₄Te₅ (structure by analogy)"], "adds_to_formation_energy_eV": 0.5}}, "ground_state": {"method": "r²SCAN+rVV10", "program": "our DFT code", "energy_above_hull_meV_per_atom": 8, "magnetic_order": "none"}, "notes_on_the_results": {"notes": ["Charges from +2 to −4 were calculated, in a supercell of 48 atoms whose images lie 12.0 Å apart. There, at one mean-value k-point, away from Γ, VASP relaxed 26 defect structures with PBEsol, and then, with r²SCAN+rVV10, the best at each charge that the defect held. A relaxation stops, often at its first step in the second functional, once it is predicted to gain under 4 meV more in the first or 8 meV in the second, and that gain is counted. One that runs out of steps may have up to 50 meV left. The size correction (after Kumagai and Oba) uses a static permittivity taken as over 200. In our DFT code's perturbation theory with r²SCAN a polar vibration is imaginary, at 43i cm⁻¹, perhaps only for want of k-points, and that vibration is taken as real and very soft. That functional gives this crystal a direct gap of only 0.16 eV, so the permittivity is a rough one, from a coarse k-mesh that avoids the points of high symmetry. Of two sites it is on the one that is lowest at a charge of +2, by 0.01 eV in PBEsol. Its other charges were started only there, and on another site its levels may differ.", "Aligned by the mean electrostatic potential, HSE06's valence-band top lies 0.13 eV below r²SCAN+rVV10's, and its conduction-band bottom 0.02 eV above r²SCAN+rVV10's, whose gap is 0.13 eV with the supercell's settings. Spin–orbit coupling is left out, and may narrow that gap by up to about 1 eV. Unless it is said below, a deep level stays put while those edges move, so its depth changes by that edge's shift.", "It isn't known whether the defect can turn positive.", "At a charge of −4, one Sn atom nearby moves 3.0 Å, into the empty site, and then has 1 Sn at 2.94 Å and 4 Pb at 2.96 to 3.02 Å.", "At a charge of −2 it or the atoms near it can rearrange, but the best such structure that was found misses being stable by 0.30 eV where it comes nearest: one Sn atom nearby moves 3.7 Å, into the empty site, and then has 1 Sn at 2.90 Å and 4 Pb at 3.01 to 3.08 Å.", "These energies put the crystal 8 meV per atom above its competing phases of other formulas, which is within the functional's error, so it is taken as level with them, which narrows the chemical potentials' range or fixes them.", "At a charge of −4 the defect has more electrons than its kind usually holds. The extra electrons may be trapped on the host's atoms beside it, and no run shows whether they would be lower if trapped far away. Not every starting structure settled in the search for a distortion that traps a hole at a charge of −2, so a lower state at a charge of −1 may have been missed.", "These further numbers aren't settled. By r²SCAN+rVV10's own states, at +2, +1, 0, −1, −2, −3 and −4, (−1/−2) lies 0.60 eV inside the valence band, (−3/−4) lies 0.25 eV inside the valence band, (−2/−3) lies 0.03 eV inside the valence band and (0/−1) lies 0.06 eV inside the conduction band. A carrier in a wide orbital is counted from its band edge there, and moves with it from r²SCAN to HSE06. The energy of so spread an electron depends on the cell. At its one k-point, the perfect crystal's lowest empty level lies 0.41 eV above the conduction-band bottom. The energy of so spread a hole depends on the cell. At its one k-point, the perfect crystal's highest filled level lies 0.79 eV below the valence-band top.", "A charge more negative than −2 would be unusual for this defect, and isn't counted. Whether a charge more positive than −3 is stable isn't known, since that turns on an energy that this method can't give. Whether a charge more negative than −3 is stable isn't known, since that turns on an energy that this method can't give.", "These numbers aren't settled, and are only for information. The charges that came out stable are 0, −1, −2, −3 and −4. With the Fermi level at the valence-band top, the formation energy came out at 1.71 eV at a charge of +2, 1.62 eV at +1, 0.93 eV or less at 0, 0.93 eV or less at −1, 0.93 eV or less at −2, 0.94 eV or less at −3 and 0.96 eV at −4. A bound isn't a run's energy, but that of the next charge with a weakly bound carrier added. In mid-gap the formation energy came out at 0.40 eV.", "At a charge of −4 it has in effect become Sn on Te's site beside a vacancy of Sn. No barrier to that change was calculated, so a plain vacancy may persist, with other levels. Only the nearest neighbours are listed, so longer bonds may be left out.", "Another form of this crystal is 3 meV per atom lower, so this one may be unstable to a distortion that this supercell can't hold."]}, "run_times": {"this_property": ["Our DFT code, r²SCAN single point, 2 runs (4 atoms): 3 s (256 k-points) and 4 s (64 k-points) on 4 vCPUs.", "Our DFT code, r²SCAN single point with band energies, 4 runs (4 atoms, 245 k-points): from 4 s (bands at 4 k-points) to 7 s (bands at 100 k-points) on 4 vCPUs, summing to 22 s.", "Our DFT code, HSE06 single point with band energies, 4 runs (4 atoms, 108 k-points): from 21 s (bands at 1 k-point) to 33 s (bands at 4 k-points) on 16 vCPUs (AMD EPYC), summing to 1.8 min.", "Our DFT code, r²SCAN DFPT permittivity and Born charges with their ground state (4 atoms, 64 k-points): 60 s on 4 vCPUs (AMD EPYC 9R45).", "Our DFT code, r²SCAN DFPT Γ-point phonons with their ground state (4 atoms, 64 k-points): 3.6 min on 4 vCPUs (Intel Xeon 6975P-C).", "pydefect, finite-size charge corrections, 27 runs: 2 to 3 s each on 4 vCPUs (AMD EPYC), summing to 58 s.", "Its runs, timed or not, include those on the perfect crystal, and any on an element, but not those behind its hull of competing phases."]}}